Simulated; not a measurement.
{"material": "amorphous SiO₂/largely crystalline HfO₂ with an oxide layer of 75% Mg and 25% Y", "family": "dipole layers between amorphous silica and largely crystalline hafnia", "design": {"dopant": "Mg", "codopant": "Y", "share": 25}, "added_cations_1e14_per_cm2": {"Mg": 5.44, "Y": 1.81}, "method": "Learned potentials made this structure. NEP89 quenched the two films, and PET-MAD relaxed them, and then, with every mass set to 25 u, melted the middle of the stack at 5000 K, held it at 3200 K for 4.5 ps, cooled it to 1400 K in 9 ps and then to 100 K, and relaxed it. r²SCAN at 500 eV (PAW, Γ point, dipole correction) then relaxed it for up to 12 steps, towards 0.12 eV/Å. Atoms tagged 0 stayed where the potentials put them, and those tagged 2 moved as one body. The undoped stacks' and crystalline oxides' values were calculated beforehand in the DFT code, with the same PAW files. A threshold shift is the vacuum step of a blank, which is the same stack with a layer of HfO₂, less this stack's.", "check_against_measurements": "This method missed its check: for six elements, differences between mean shifts were 0.32 V off, where 0.25 was allowed and predicting no change gives 0.44. That supports a large change's direction, and not its size. The other quantities are unchecked. Measured with Y alone, in other stacks: −0.14 V for 0.1 nm of its oxide, and −0.22 V for 0.7 nm (Zheng et al., IEEE Transactions on Electron Devices, 2022).", "limits": "There is no silicon channel, gate metal or fixed charge, and the layer was put at the interface by hand. The potentials have no explicit long-range electrostatics. PET-MAD's energies favour large dipoles more than r²SCAN's do, so it probably exaggerates differences between layers. The slab's free faces can set its gap. The melt's height is fixed by an assumed volume for each oxide, which the added thickness mostly repeats.", "note": "This is one small glass. Its step scatters from glass to glass by 0.6 to 1.2 V, depending on the layer, so only the mean of many is a prediction. A state's shares are as the DFT code divides it among the atoms, and another division would give other shares.", "zero_of_the_shifts": "The blank only adds HfO₂ to HfO₂, which should shift nothing, yet its vacuum step lies 0.26 ± 0.05 V from that of the stack with no layer, for an unknown cause. So the zero of these shifts is unsure by about that much, and those from the blank were mostly more negative than the measured ones.", "threshold_shift_of_all_cells_V": {"mean": -0.3, "standard_error": 0.068, "cells": 128, "mean_from_the_stack_with_no_layer": -0.035}, "r2SCAN": {"vacuum_step_hafnia_less_silica_eV": -1.203, "slab_gap_eV": 4.378, "highest_filled_state_shares": {"O": 0.95, "Si": 0.03, "Hf": 0.01, "Mg": 0.01, "Y": 0.0}, "lowest_empty_state_shares": {"O": 0.39, "Si": 0.0, "Hf": 0.61, "Mg": 0.0, "Y": 0.0}, "threshold_shift_V": -0.8, "largest_force_left_eV_per_angstrom": 0.059, "dopants": {"Mg": {"effective_coordination_number": 4.3, "oxygen_bond_angstrom": 2.012, "share_of_its_oxygens_on_Si": 0.71, "share_of_its_oxygens_on_Hf": 0.43}, "Y": {"effective_coordination_number": 5.64, "oxygen_bond_angstrom": 2.255, "share_of_its_oxygens_on_Si": 0.42, "share_of_its_oxygens_on_Hf": 0.75}}, "Si_O_Si_bridges": 40, "oxygens_on_one_Si": 16, "O_O_bonds": 0}, "structure_from_the_learned_potentials": {"cell_angstrom": [10.5, 10.5, 29.0], "elements": "O O Si O Si Si Si O O O O Si O O O O O O O Si O Si O Si O Si Si O O Si O Si O O O O O Si O O Si O Si Si O O Si O O O O Si Si O O O Si O Si O O O O O O O O Si O Si Si O Hf O O Hf O Hf O O Hf O Hf O O O O O Hf Hf O O Hf O O O O Hf O O Hf O O O O O O O Hf Hf O O O O Hf O Hf O Hf Hf O O Hf Hf Hf O O Hf O O Hf O Hf O O O O Hf O Hf O O O O O O Mg O Y Mg O O Mg O O O Mg Y O Mg Mg", "tags": "01110001101101101001010101101101101111000100010111111011000110001001110122111111122221211221121121211211112212212122222112221121222221112211212111111111111111111", "positions_angstrom": [[1.367, 3.552, 9.222], [2.36, 2.952, 11.719], [6.797, 5.092, 9.829], [2.83, 6.389, 15.127], [2.68, 0.043, 7.427], [1.785, 3.06, 7.726], [7.221, 2.867, 6.111], [4.869, 2.929, 11.819], [8.954, 0.044, 10.928], [1.906, 1.447, 7.659], [6.717, 9.131, 11.535], [3.318, 6.68, 11.825], [5.672, 4.278, 8.814], [10.296, 9.366, 14.697], [3.036, 5.36, 10.825], [3.459, 10.0, 8.773], [3.609, 3.57, 14.127], [0.466, 3.497, 6.801], [2.461, 7.602, 8.753], [10.411, 4.545, 12.716], [6.526, 1.433, 5.71], [3.71, 0.312, 14.795], [8.234, 2.994, 7.463], [7.351, 10.344, 10.657], [9.153, 5.465, 6.733], [4.425, 6.32, 14.686], [8.432, 2.754, 13.828], [6.089, 9.77, 6.944], [7.151, 3.868, 10.845], [6.419, 2.619, 11.588], [8.081, 5.749, 9.052], [9.94, 9.271, 10.799], [0.54, 4.854, 11.23], [5.876, 3.805, 6.324], [0.428, 0.857, 16.23], [1.945, 7.1, 12.551], [6.374, 6.543, 18.628], [1.93, 4.14, 10.685], [10.291, 7.312, 8.046], [7.688, 7.738, 7.521], [4.943, 3.433, 7.634], [9.576, 3.192, 12.767], [8.811, 6.591, 7.854], [9.366, 3.856, 6.581], [3.839, 0.305, 6.279], [3.807, 7.96, 10.874], [5.399, 0.698, 6.676], [3.654, 1.104, 13.355], [1.122, 4.574, 13.775], [8.917, 7.873, 10.911], [4.406, 6.306, 13.038], [1.444, 5.487, 15.068], [7.343, 7.606, 11.693], [5.242, 8.067, 8.734], [9.5, 5.832, 12.928], [1.591, 4.456, 16.281], [3.756, 8.474, 9.305], [8.5, 3.417, 5.191], [6.584, 8.789, 8.111], [6.539, 6.419, 10.827], [2.938, 9.415, 14.64], [1.533, 9.385, 7.131], [3.312, 3.668, 7.424], [7.314, 9.8, 9.16], [6.578, 1.234, 10.765], [0.505, 9.265, 9.523], [5.182, 1.82, 7.866], [9.751, 0.277, 15.334], [7.087, 2.344, 13.035], [3.6, 2.679, 12.819], [1.046, 8.33, 8.309], [0.342, 9.005, 12.059], [8.388, 9.684, 22.274], [4.89, 0.62, 23.801], [9.977, 6.738, 18.028], [1.369, 0.078, 17.828], [1.422, 9.565, 19.947], [4.912, 5.307, 17.887], [8.332, 9.538, 20.137], [6.811, 9.282, 17.984], [9.947, 2.865, 19.701], [10.135, 5.552, 21.993], [1.383, 4.433, 22.278], [3.138, 0.296, 21.99], [3.136, 5.544, 21.983], [10.324, 1.199, 18.737], [10.138, 0.302, 21.982], [6.84, 4.212, 17.875], [10.005, 8.09, 16.386], [6.638, 7.02, 23.375], [1.386, 0.618, 23.803], [8.469, 6.997, 19.993], [4.64, 1.005, 17.55], [1.383, 3.061, 23.752], [0.284, 6.589, 15.279], [1.471, 6.997, 19.774], [4.882, 3.062, 23.756], [8.307, 5.561, 18.569], [3.135, 3.018, 21.796], [3.044, 1.17, 16.018], [6.575, 2.823, 19.496], [8.385, 5.872, 23.809], [3.727, 6.995, 18.058], [3.184, 4.431, 18.341], [9.906, 9.314, 18.13], [1.32, 3.846, 20.1], [10.136, 8.275, 21.796], [6.636, 8.273, 21.792], [6.724, 8.216, 19.678], [10.137, 7.022, 23.381], [4.887, 5.871, 23.798], [4.899, 8.998, 20.172], [10.138, 3.026, 21.795], [6.742, 1.453, 17.826], [3.138, 7.017, 23.371], [3.137, 8.27, 21.787], [10.138, 1.769, 23.376], [6.638, 0.301, 21.985], [6.638, 1.767, 23.38], [3.272, 2.999, 19.705], [8.208, 1.723, 19.889], [8.388, 0.619, 23.802], [1.387, 9.684, 22.274], [3.137, 1.767, 23.38], [10.245, 8.062, 19.691], [5.024, 4.253, 20.025], [8.386, 8.314, 23.748], [3.09, 8.346, 19.491], [4.886, 8.312, 23.745], [8.389, 3.06, 23.75], [4.886, 4.429, 22.277], [6.638, 5.548, 21.986], [8.387, 4.436, 22.28], [4.886, 1.67, 19.582], [9.035, 1.395, 14.44], [8.261, 4.256, 20.159], [1.389, 8.312, 23.747], [4.888, 9.683, 22.274], [2.58, 1.642, 18.457], [8.344, 0.229, 18.426], [1.389, 5.871, 23.804], [7.982, 3.94, 14.856], [6.632, 3.022, 21.799], [1.435, 8.592, 17.014], [8.166, 7.204, 16.045], [5.194, 5.258, 15.718], [3.243, 8.259, 16.345], [3.464, 9.754, 17.969], [1.236, 5.337, 18.3], [8.28, 6.049, 14.419], [4.945, 7.712, 15.339], [4.743, 2.955, 16.957], [3.026, 3.142, 15.942], [8.53, 10.171, 16.258], [7.35, 7.348, 13.268], [9.831, 4.165, 18.206], [6.375, 3.578, 16.002], [6.721, 8.854, 15.736], [5.191, 0.097, 15.562], [0.111, 6.992, 11.84], [1.441, 8.812, 13.6]]}, "structure_after_r2SCAN": {"cell_angstrom": [10.5, 10.5, 29.0], "elements": "O O Si O Si Si Si O O O O Si O O O O O O O Si O Si O Si O Si Si O O Si O Si O O O O O Si O O Si O Si Si O O Si O O O O Si Si O O O Si O Si O O O O O O O O Si O Si Si O Hf O O Hf O Hf O O Hf O Hf O O O O O Hf Hf O O Hf O O O O Hf O O Hf O O O O O O O Hf Hf O O O O Hf O Hf O Hf Hf O O Hf Hf Hf O O Hf O O Hf O Hf O O O O Hf O Hf O O O O O O Mg O Y Mg O O Mg O O O Mg Y O Mg Mg", "tags": "01110001101101101001010101101101101111000100010111111011000110001001110122111111122221211221121121211211112212212122222112221121222221112211212111111111111111111", "positions_angstrom": [[1.367, 3.552, 9.222], [2.31, 2.923, 11.638], [6.792, 5.099, 9.825], [2.818, 6.264, 14.968], [2.68, 0.043, 7.427], [1.785, 3.06, 7.726], [7.221, 2.867, 6.111], [4.817, 2.944, 11.687], [8.953, 0.047, 10.928], [1.906, 1.447, 7.659], [6.706, 9.155, 11.538], [3.308, 6.642, 11.746], [5.672, 4.278, 8.814], [10.245, 9.278, 14.503], [3.035, 5.342, 10.733], [3.459, 10.0, 8.773], [3.547, 3.494, 14.018], [0.466, 3.497, 6.801], [2.461, 7.602, 8.753], [10.303, 4.499, 12.548], [6.526, 1.433, 5.71], [3.724, 0.233, 14.568], [8.234, 2.994, 7.463], [7.351, 10.355, 10.649], [9.153, 5.465, 6.733], [4.412, 6.228, 14.544], [8.404, 2.698, 13.671], [6.089, 9.77, 6.944], [7.142, 3.874, 10.834], [6.368, 2.621, 11.525], [8.081, 5.749, 9.052], [9.923, 9.264, 10.78], [0.505, 4.876, 11.115], [5.876, 3.805, 6.324], [0.419, 0.785, 15.97], [1.926, 7.011, 12.469], [6.3, 6.501, 18.394], [1.915, 4.146, 10.65], [10.291, 7.312, 8.046], [7.688, 7.738, 7.521], [4.943, 3.433, 7.634], [9.469, 3.146, 12.534], [8.811, 6.591, 7.854], [9.366, 3.856, 6.581], [3.839, 0.305, 6.279], [3.805, 7.959, 10.862], [5.399, 0.698, 6.676], [3.666, 1.037, 13.139], [1.022, 4.486, 13.594], [8.874, 7.883, 10.877], [4.422, 6.237, 12.904], [1.405, 5.407, 14.865], [7.332, 7.625, 11.672], [5.242, 8.067, 8.734], [9.383, 5.779, 12.773], [1.481, 4.371, 16.073], [3.756, 8.474, 9.305], [8.5, 3.417, 5.191], [6.584, 8.789, 8.111], [6.534, 6.43, 10.819], [2.956, 9.333, 14.443], [1.533, 9.385, 7.131], [3.312, 3.668, 7.424], [7.314, 9.8, 9.16], [6.572, 1.243, 10.708], [0.505, 9.265, 9.523], [5.182, 1.82, 7.866], [9.721, 0.206, 15.104], [6.977, 2.33, 12.998], [3.564, 2.63, 12.696], [1.046, 8.33, 8.309], [0.345, 8.929, 11.997], [8.317, 9.64, 21.995], [4.819, 0.576, 23.522], [9.98, 6.693, 17.802], [1.316, 0.022, 17.601], [1.354, 9.528, 19.683], [4.872, 5.23, 17.683], [8.264, 9.501, 19.865], [6.73, 9.27, 17.712], [9.875, 2.842, 19.418], [10.064, 5.508, 21.713], [1.312, 4.389, 21.999], [3.067, 0.252, 21.71], [3.065, 5.499, 21.704], [10.255, 1.174, 18.449], [10.067, 0.257, 21.702], [6.801, 4.174, 17.626], [9.973, 8.02, 16.185], [6.567, 6.975, 23.095], [1.315, 0.574, 23.523], [8.407, 6.97, 19.7], [4.638, 0.916, 17.311], [1.312, 3.016, 23.473], [0.291, 6.567, 15.033], [1.409, 6.953, 19.573], [4.812, 3.018, 23.477], [8.256, 5.555, 18.264], [3.064, 2.974, 21.517], [3.055, 1.085, 15.787], [6.532, 2.784, 19.233], [8.314, 5.828, 23.529], [3.653, 6.913, 17.858], [3.122, 4.344, 18.056], [9.852, 9.274, 17.881], [1.262, 3.789, 19.829], [10.065, 8.231, 21.516], [6.566, 8.229, 21.512], [6.654, 8.19, 19.395], [10.066, 6.978, 23.101], [4.816, 5.826, 23.518], [4.834, 8.955, 19.904], [10.067, 2.981, 21.515], [6.725, 1.444, 17.536], [3.067, 6.973, 23.092], [3.066, 8.225, 21.508], [10.067, 1.724, 23.097], [6.568, 0.256, 21.705], [6.567, 1.722, 23.1], [3.218, 2.926, 19.426], [8.153, 1.679, 19.628], [8.317, 0.574, 23.523], [1.316, 9.639, 21.994], [3.066, 1.722, 23.101], [10.189, 8.016, 19.439], [4.962, 4.208, 19.739], [8.315, 8.27, 23.468], [3.025, 8.29, 19.249], [4.815, 8.267, 23.466], [8.318, 3.016, 23.47], [4.815, 4.384, 21.998], [6.567, 5.504, 21.707], [8.316, 4.391, 22.0], [4.851, 1.607, 19.326], [9.033, 1.315, 14.182], [8.193, 4.225, 19.877], [1.318, 8.268, 23.467], [4.817, 9.638, 21.994], [2.518, 1.582, 18.192], [8.291, 0.196, 18.168], [1.318, 5.827, 23.524], [8.019, 3.868, 14.736], [6.561, 2.977, 21.519], [1.4, 8.521, 16.802], [8.127, 7.071, 15.959], [5.218, 5.167, 15.517], [3.232, 8.204, 16.173], [3.418, 9.694, 17.73], [1.209, 5.302, 18.083], [8.217, 5.942, 14.319], [4.913, 7.626, 15.197], [4.696, 2.877, 16.776], [2.935, 3.052, 15.822], [8.479, 10.129, 16.01], [7.331, 7.398, 13.267], [9.772, 4.145, 17.939], [6.348, 3.448, 15.817], [6.711, 8.763, 15.419], [5.208, 0.017, 15.31], [0.084, 6.939, 11.755], [1.43, 8.691, 13.524]]}, "run_times": ["melt and quench of 2 cells with the learned potential PET-MAD, 64 runs (161 atoms): 2,203 to 5,291 s each on 4 vCPUs (AMD EPYC, Intel Xeon).", "r²SCAN relaxation, 128 runs (161 atoms): 107 to 1,640 s each on 16 vCPUs (AMD EPYC, Intel Xeon).", "HSE06 single point, 4 runs (161 atoms): 355 to 599 s each on 16 vCPUs (AMD EPYC)."]}